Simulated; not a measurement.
{"material": "amorphous Hf₅₂Zr₃₇Al₁₁ oxide", "family": "amorphous high-κ oxides", "design": {"base": "Hf", "second": "Al", "second_percent": 11, "third": "Zr", "third_percent": 37, "fourth": null, "fourth_percent": 0, "nitrogen": 0}, "nominal_atomic_percent": {"Al": 3.74, "Hf": 17.66, "O": 66.04, "Zr": 12.56}, "method": "One cell of this glass, which learned potentials quenched from the melt and DFT then relaxed. One cell's values scatter about the glass's. Springs kept the hot anions from pairing. So fast a quench leaves more disorder than a real glass has, and the composition may really crystallise or unmix. VASP then calculated the cells in r²SCAN+rVV10 at one k-point, without spin. A cell counts as relaxed if no force is over 0.15 eV/Å. A learned potential proposes how the ions follow a strain or a field, and directions in which it slides are pinned. That can leave one cell's modulus a fifth too high. The moduli are Voigt's averages, an upper bound. Neighbours are counted within 1.32 times the cation's usual distance to its three nearest anions, and their means are over the cations. The mean bond length averages each kind of bond's median. The formation energy is from the elements' crystals and molecules, whose runs had their own cutoff and k-meshes, with no correction. The electrons' responses are plain r²SCAN's. The spectrum is of independent electrons on a finer mesh, with the empty bands raised by HSE06's shift. Tauc's line is fitted where α is 30,000 to 200,000 per cm, and no gap is given where it ends well below the cells' lowest transitions. The index is at 633 nm, from ε∞ in a finite field, with that spectrum's dispersion.", "check_against_measurements": {"summary": "Against measurements on dense films and bulk glasses of oxides and oxynitrides, this method's mean error, and its root-mean-square error in a change, were: density 1% low and 5% (45 cases); Young's modulus 18% low and 21% (29 cases); index 1% high and 3% (34 cases); dielectric constant κ 3% low and 37% (76 cases); Tauc gap 13% low and 23% (31 cases, and 1 with no value). Over amorphous materials of all sorts, they were 1% high and 2% for 50 bond lengths, and 1% high and 13% for 53 coordination numbers. No formation energy or thermal conductivity was compared.", "properties": {"density": {"bar": "met", "least_change_taken_as_resolved": "12%"}, "Young's modulus": {"bar": "missed, with an error in a change of 21% (23% among films), against a bar of 11% and 64% for predicting no change", "least_change_taken_as_resolved": "26%"}, "refractive index": {"bar": "missed, with an error in a change of 4.1% among films, against a bar of 3.5% and 19% for predicting no change", "least_change_taken_as_resolved": "7%"}, "dielectric constant κ": {"bar": "missed, with an error in a change of 37% (45% among films), against a bar of 15% and 90% for predicting no change", "least_change_taken_as_resolved": "57%"}, "Tauc gap": {"bar": "missed, with an error in a change of 23%, against a bar of 9% and 39% for predicting no change", "least_change_taken_as_resolved": "26%"}, "mean bond length": {"bar": "missed, with an error in a change of 2.7% among films, against a bar of 2% and 22% for predicting no change", "least_change_taken_as_resolved": "4%"}, "mean coordination number": {"bar": "missed, with an error in a change of 13% (15% among films), against a bar of 10% and 69% for predicting no change", "least_change_taken_as_resolved": "17%"}}}, "known_limit": "In the comparison with measurements, five of nine films with much La or Zr had a calculated κ of 1.6 to 1.8 times the measured one, though two of LaLuO₃ had a third too little. So a rise in κ that comes from adding either may not be real.", "atoms_in_the_cell": {"Al": 4, "Hf": 18, "O": 68, "Zr": 13}, "density_g_per_cm3": 7.294, "youngs_modulus_gpa": 130.982, "mean_coordination": 6.086, "mean_bond_length_angstrom": 2.079, "formation_energy_ev_per_atom": -3.63, "static_dielectric_constant": 21.797, "refractive_index": 2.084, "tauc_gap_ev": 5.527, "bulk_modulus_gpa": 133.546, "shear_modulus_gpa": 49.001, "electronic_dielectric_constant": 4.211, "hse06_gap_between_levels_at_gamma_ev": 5.39, "failures": [], "structure_from_the_learned_potential": {"cubic_cell_side_angstrom": 10.854, "positions_angstrom": {"Al": [[8.9, 1.845, 9.054], [4.506, 7.765, 10.838], [1.851, 5.66, 6.774], [2.874, 1.889, 9.619]], "Hf": [[2.374, 3.257, 4.535], [7.5, 5.728, 0.266], [8.644, 5.309, 4.091], [1.551, 8.911, 5.932], [6.561, 3.178, 2.906], [4.073, 4.837, 1.642], [9.438, 3.226, 1.418], [9.807, 6.53, 7.062], [4.768, 2.533, 6.604], [7.95, 9.078, 10.797], [4.059, 10.325, 4.685], [8.737, 9.09, 4.557], [1.013, 8.046, 9.549], [8.008, 0.42, 2.154], [6.525, 7.21, 8.21], [2.515, 8.895, 1.995], [6.143, 0.902, 9.861], [0.402, 0.397, 3.737]], "O": [[3.562, 9.389, 6.428], [0.734, 7.013, 5.896], [0.276, 4.23, 0.992], [6.458, 7.603, 0.444], [8.997, 4.571, 10.496], [6.234, 5.431, 9.424], [2.643, 2.302, 6.321], [4.324, 1.078, 10.736], [1.257, 4.616, 5.362], [9.277, 10.138, 0.999], [0.39, 10.107, 7.012], [6.022, 7.028, 6.377], [6.685, 4.644, 4.259], [2.985, 5.314, 8.093], [1.976, 10.792, 5.017], [9.866, 1.062, 7.787], [10.533, 5.98, 3.454], [10.218, 7.992, 8.399], [2.512, 0.433, 8.503], [2.467, 8.361, 3.984], [5.373, 8.895, 4.353], [5.379, 10.708, 8.439], [7.697, 8.688, 8.83], [9.95, 2.126, 10.477], [7.182, 2.525, 9.141], [0.15, 9.837, 9.863], [4.42, 8.338, 1.66], [8.614, 5.139, 1.967], [4.89, 8.02, 9.115], [8.983, 7.311, 0.483], [4.568, 2.884, 2.463], [1.371, 7.215, 1.923], [6.657, 10.542, 0.596], [3.14, 6.264, 5.575], [3.675, 10.661, 2.663], [5.526, 4.449, 7.176], [8.811, 5.009, 6.054], [8.296, 10.557, 6.071], [8.79, 3.232, 3.586], [6.961, 1.391, 3.733], [10.167, 1.459, 2.085], [7.497, 9.416, 2.821], [0.419, 5.365, 7.868], [1.092, 10.318, 1.958], [7.17, 2.56, 6.406], [9.181, 0.169, 3.832], [4.262, 2.608, 8.613], [4.005, 6.075, 0.059], [4.872, 6.2, 3.239], [1.858, 1.916, 3.138], [1.336, 2.7, 8.808], [2.549, 4.795, 3.031], [10.736, 1.702, 5.317], [2.803, 8.725, 10.587], [8.86, 8.155, 6.316], [9.434, 3.444, 8.255], [10.75, 9.228, 4.426], [7.546, 2.281, 1.286], [2.095, 8.18, 7.93], [0.599, 6.232, 10.309], [6.113, 4.68, 1.344], [4.976, 0.92, 5.519], [1.858, 1.416, 0.221], [7.863, 7.186, 3.879], [8.234, 0.135, 9.416], [8.241, 6.073, 8.279], [4.288, 3.713, 5.013], [3.432, 3.593, 0.072]], "Zr": [[3.683, 9.626, 8.399], [3.317, 1.488, 1.637], [4.285, 4.621, 9.258], [10.529, 6.165, 1.294], [0.094, 0.414, 0.36], [0.07, 4.174, 9.51], [8.546, 1.622, 5.269], [1.622, 6.374, 3.966], [1.003, 1.253, 7.16], [9.274, 9.848, 7.804], [5.042, 5.689, 5.264], [6.058, 7.917, 2.873], [7.574, 4.128, 7.764]]}}, "structure_relaxed_by_dft": {"cubic_cell_side_angstrom": 10.84, "positions_angstrom": {"Al": [[8.885, 1.849, 9.021], [4.497, 7.756, 10.827], [1.849, 5.655, 6.773], [2.876, 1.892, 9.615]], "Hf": [[2.367, 3.247, 4.535], [7.488, 5.716, 0.267], [8.637, 5.285, 4.086], [1.558, 8.905, 5.929], [6.532, 3.162, 2.913], [4.063, 4.836, 1.651], [9.407, 3.208, 1.415], [9.802, 6.528, 7.054], [4.777, 2.524, 6.598], [7.954, 9.06, 10.797], [4.06, 10.3, 4.675], [8.725, 9.069, 4.543], [1.007, 8.047, 9.538], [7.969, 0.411, 2.156], [6.527, 7.216, 8.2], [2.521, 8.886, 1.996], [6.147, 0.915, 9.851], [0.401, 0.391, 3.724]], "O": [[3.568, 9.385, 6.423], [0.734, 7.01, 5.896], [0.262, 4.218, 0.987], [6.454, 7.589, 0.449], [8.969, 4.555, 10.476], [6.222, 5.456, 9.417], [2.647, 2.286, 6.316], [4.321, 1.065, 10.724], [1.252, 4.605, 5.367], [9.27, 10.143, 1.001], [0.389, 10.109, 7.0], [6.019, 7.015, 6.368], [6.674, 4.638, 4.252], [2.977, 5.317, 8.097], [1.981, 10.777, 5.003], [9.794, 1.086, 7.697], [10.513, 5.981, 3.465], [10.203, 7.978, 8.396], [2.506, 0.433, 8.504], [2.476, 8.36, 3.987], [5.39, 8.885, 4.333], [5.386, 10.717, 8.419], [7.696, 8.686, 8.83], [9.931, 2.124, 10.449], [7.174, 2.538, 9.12], [0.129, 9.844, 9.822], [4.424, 8.341, 1.654], [8.607, 5.132, 1.966], [4.892, 8.028, 9.116], [8.979, 7.301, 0.489], [4.544, 2.887, 2.473], [1.392, 7.192, 1.932], [6.647, 10.522, 0.592], [3.138, 6.253, 5.571], [3.675, 10.648, 2.656], [5.515, 4.445, 7.173], [8.809, 5.0, 6.051], [8.259, 10.52, 6.048], [8.775, 3.222, 3.575], [6.949, 1.376, 3.725], [10.158, 1.46, 2.084], [7.515, 9.366, 2.782], [0.421, 5.367, 7.866], [1.091, 10.297, 1.948], [7.157, 2.562, 6.385], [9.166, 0.165, 3.822], [4.259, 2.603, 8.608], [3.995, 6.068, 0.068], [4.844, 6.178, 3.227], [1.848, 1.906, 3.132], [1.336, 2.694, 8.793], [2.53, 4.771, 3.029], [10.737, 1.702, 5.293], [2.791, 8.715, 10.582], [8.855, 8.146, 6.31], [9.431, 3.451, 8.245], [10.736, 9.213, 4.426], [7.519, 2.272, 1.278], [2.089, 8.183, 7.921], [0.593, 6.23, 10.302], [6.106, 4.658, 1.346], [4.963, 0.922, 5.497], [1.851, 1.413, 0.217], [7.85, 7.16, 3.89], [8.22, 0.153, 9.402], [8.228, 6.074, 8.265], [4.287, 3.696, 5.012], [3.423, 3.575, 0.071]], "Zr": [[3.689, 9.619, 8.392], [3.3, 1.49, 1.635], [4.285, 4.618, 9.254], [10.521, 6.154, 1.305], [0.087, 0.419, 0.359], [0.07, 4.173, 9.511], [8.562, 1.596, 5.294], [1.626, 6.368, 3.965], [1.009, 1.266, 7.156], [9.263, 9.836, 7.786], [5.045, 5.671, 5.263], [6.063, 7.89, 2.858], [7.575, 4.136, 7.744]]}}, "run_times": ["melt and quench on the learned potential PET-MAD-S 1.6 (with VASP's single points, to correct its pressure), 6 runs (100 to 103 atoms): 7,286 to 9,114 s each on 4 vCPUs (AMD EPYC).", "r²SCAN+rVV10 relaxation in VASP, 6 runs (100 to 103 atoms): 406 to 693 s each on 16 vCPUs (AMD EPYC).", "r²SCAN response to a field in VASP, 4 runs (100 to 103 atoms): 987 to 2,273 s each on 16 vCPUs (AMD EPYC, Intel Xeon).", "r²SCAN+rVV10 force constants in VASP, 4 runs (100 to 103 atoms): 568 to 827 s each on 16 vCPUs (AMD EPYC, Intel Xeon).", "r²SCAN+rVV10 elastic constants in VASP, 5 runs (100 to 103 atoms): 753 to 1,236 s each on 16 vCPUs (AMD EPYC, Intel Xeon).", "HSE06 levels in VASP, 4 runs (100 to 103 atoms): 197 to 334 s each on 16 vCPUs (AMD EPYC, Intel Xeon).", "r²SCAN optical spectrum in VASP, 4 runs (100 to 103 atoms): 607 to 1,048 s each on 16 vCPUs (AMD EPYC).", "r²SCAN+rVV10 elastic constants in VASP, with no result: 1,311 s on 16 vCPUs (AMD EPYC)."]}